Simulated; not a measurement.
{"formula": "WB", "space_group": "I4_1/amd", "property": "a first look at the mean thermal expansion and, from orthorhombic up, each axis's", "method": {"name": "quasi-harmonic phonons in a learned potential, starting from the crystal as relaxed in r²SCAN", "program": "the learned potential PET-OMat", "settings": {"potential": "PET-OMat"}, "run_in": "PET-OMat", "by_quantity": ["bulk modulus: PET-OMat, Reuss's bound at 300 K, on a structure that the potential relaxed and DFT didn't", "Grüneisen parameter: PET-OMat, quasi-harmonic to first order, on a structure that the potential relaxed and DFT didn't, at 300 K", "heat capacity: PET-OMat, quasi-harmonic to first order, at constant pressure, on a structure that the potential relaxed and DFT didn't, at 300 K", "linear thermal expansion: PET-OMat, quasi-harmonic to first order, on a structure that the potential relaxed and DFT didn't, at 300 K; a mean over directions", "mean linear thermal expansion: PET-OMat, quasi-harmonic to first order, on a structure that the potential relaxed and DFT didn't; a mean over directions"], "in_general": "The potential, not DFT, relaxes the crystal, whose phonons are calculated with it pulled and pushed. Grüneisen's relation gives the expansion, at the volume of 0 K. A potential's phonons can change erratically with strain. Which axis expands most is often wrong. The potential gives the forces and stresses. Our own scripts relax the crystal and take its compliance and force constants by finite differences, phonopy interpolates those, and the scripts sum over the modes.", "caveats": ["This first-order formula was chosen here over the full quasi-harmonic one because it matched measured expansions better, and this crystal may have been among those compared."]}, "caution": "Some of these results are doubtful; see the notes after them.", "structure": {"origin_choice": 2, "cell": {"a": 3.129, "c": 16.891}, "sites": [["W", "8e", 0, 0.25, 0.0719], ["B", "8e", 0, 0.25, 0.2188]], "relaxed_in": "r²SCAN", "starting_structure": "a measured one from the Crystallography Open Database"}, "values": {"mean_linear_thermal_expansion_at_300_K_by_a_learned_potential_in_10⁻⁶/K": 6.6, "mean_linear_thermal_expansion_from_300_to_1000_K_by_a_learned_potential_in_10⁻⁶/K": 7.7, "mean_Grüneisen_parameter_at_300_K_by_a_learned_potential": 2.15, "thermal_pressure_coefficient_at_300_K_by_a_learned_potential_in_MPa/K": 6.53, "Reuss_bulk_modulus_at_300_K_by_a_learned_potential_in_GPa": "329.6 (and 333.8 at 0 K without vibrations)", "heat_capacity_at_constant_pressure_at_300_K_by_a_learned_potential_in_J/(K·mol_of_atoms)": 19.6, "thermal_expansion_along_a_at_300_K_by_a_learned_potential_in_10⁻⁶/K": 7.3, "thermal_expansion_along_b_at_300_K_by_a_learned_potential_in_10⁻⁶/K": 7.3, "thermal_expansion_along_c_at_300_K_by_a_learned_potential_in_10⁻⁶/K": 5.2}, "notes_on_the_results": {"notes": ["Thermal expansion, quasi-harmonic to first order, in the learned potential PET-OMat, which learned PBE. The potential itself relaxed the crystal, to 10.50 Å³ per atom, and every value here is for that structure, which DFT didn't relax. The phonons are on a dense mesh, with the crystal pulled and pushed a little. The axes are those of its cell in I4_1/amd, with a = 3.15 and c = 16.96 Å. The values along them are very unsure: the length of our pulls alone can part two equivalent directions by 10 × 10⁻⁶/K, as it did when hcp Zr was treated as orthorhombic. It leaves out electrons, spins, defects, melting and other changes of phase, and any anharmonicity beyond the modes' shift with strain.", "At 300 K the mean linear coefficient is 6.6 × 10⁻⁶/K: 7.3 across c and 5.2 along c. The mean coefficient is 3.4 at 100 K, 5.4 at 200 K, 7.2 at 400 K, 7.5 at 500 K, 7.8 at 700 K, 8.0 at 1000 K and 8.1 at 1300 K, and averages 7.7 from 300 to 1000 K. The modes and the stiffness are kept as at 0 K, so a real crystal's coefficient usually rises further when hot.", "At 300 K the coefficient is the mean Grüneisen parameter, 2.15, times the heat capacity, 3.04 J/(K cm³), over three times the bulk modulus, 331.2 GPa by Reuss's bound, all at the volume that zero-point motion gives at 0 K. The first two multiply to the thermal pressure coefficient, by which the pressure rises at fixed volume: 6.53 MPa/K.", "The lower half of the modes, at 142 cm⁻¹ on average and with 99% of their kinetic energy on W, have a Grüneisen parameter of 2.34, and add 4.4 × 10⁻⁶/K to the mean coefficient. For the upper half (539 cm⁻¹, 99% on B) those are 1.83 and 2.1.", "If the cell were held, the thermal pressure would grow by 6.67 across c and 6.24 along c, in MPa/K. The compliances that turn that into strain, at the volume of 0 K, are S₁₁ + S₁₂ = 1.91, S₁₃ = −0.87 and S₃₃ = 2.70 per TPa.", "Zero-point motion changes the static crystal's volume by +0.56%, and warming to 300 K by a further +0.36%. That takes the bulk modulus from the static crystal's 333.8 GPa to 329.6. The heat capacity at 300 K is 19.3 J/(K·mol of atoms) at constant volume, and 19.6 at constant pressure."], "on_the_method": {"caveats": ["The phonons are on a dense mesh, with the crystal pulled and pushed a little. The axes are those of its cell in I4_1/amd, with a = 3.15 and c = 16.96 Å. The values along them are very unsure: the length of our pulls alone can part two equivalent directions by 10 × 10⁻⁶/K, as it did when hcp Zr was treated as orthorhombic. It leaves out electrons, spins, defects, melting and other changes of phase, and any anharmonicity beyond the modes' shift with strain."]}}, "run_times": {"this_calculation": ["The learned potential PET-OMat, relaxation (8 atoms): 9 s on 4 vCPUs (AMD EPYC).", "The learned potential PET-OMat, relaxation, and quasi-harmonic phonons in supercells (8-atom unit cell): 1.8 min on 4 vCPUs (AMD EPYC).", "Together these used 7.9 vCPU-minutes."]}}